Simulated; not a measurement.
{"formula": "LiTl3Zr3S8", "space_group": "R-3m", "property": "spin–orbit splittings at the band edges", "method": {"name": "r²SCAN with spin–orbit coupling", "program": "dft", "known_error": "In our tests on 11 semiconductors with no atom heavier than tellurium, r²SCAN's split-off energies were typically 5% under the measured ones (in Carrier and Wei, arXiv:cond-mat/0403409), while its gaps are usually too narrow, and its spin splittings have had only one test against measurement (Sakano et al., arXiv:1205.3005)."}, "notes": ["The bands, and so the gap, were made self-consistent with spin–orbit coupling, with no atom moved.", "The crystal has an inversion, which with time reversal keeps every level twofold, so no band's spins are split.", "Coordinates of k are in the reciprocal axes of the conventional cell."], "caution": "The crystal's structure or ground state is in some doubt; see the notes after the results.", "structure": {"cell": {"a": 7.512, "c": 22.462}, "sites": [["Li", "3a", 0, 0, 0], ["Tl", "9d", 0.5, 0, 0.5], ["Zr", "9e", 0.5, 0, 0], ["S", "6c", 0, 0, 0.2681], ["S", "18h", 0.1608, 0.8392, 0.6039]], "relaxed_in": "r²SCAN", "starting_structure": "a calculated one from the Alexandria database"}, "values": {"r²SCAN_gap_without_the_coupling_eV": 1.01, "r²SCAN_gap_with_the_coupling_eV": 0.98, "valence_top_at": "zone-boundary point k = (0, 0, 1.5)", "conduction_bottom_at": "zone-boundary point k = (0, 0, 1.5)", "valence_spin_splitting_meV": 0, "valence_spin_splitting_coefficient_α_eV_Å": 0, "conduction_spin_splitting_meV": 0, "conduction_spin_splitting_coefficient_α_eV_Å": 0}, "ground_state": {"method": "r²SCAN", "program": "dft", "energy_above_hull_meV_per_atom": 45, "magnetic_order": "none"}, "notes_on_the_results": {"notes": ["Without the coupling, the conduction edge at the zone-boundary point k = (0, 0, 1.5) has three levels within 221 meV. With it, the second pair of levels there lies 13 meV higher than the first, and the third 229 meV higher. The closest fit to one threefold level has a split-off energy of 20 meV. That doesn't count as a value, since unrelated levels can fit so small an energy by chance.", "Without the coupling, the valence edge isn't a threefold level that lies clear of the other bands, so it gets no split-off energy.", "The remaining notes are on the crystal's structure and ground state.", "Without spin–orbit coupling, a narrow gap in r²SCAN of a compound of Sb, Te, Hg or Tl can be too wide as well as too narrow."]}, "run_times": {"this_property": ["r²SCAN+SOC single point with band energies (15 atoms, 25 k-points, with a search for the band edges over many further k-points): 15 s on 16 vCPUs (Intel Xeon)."]}}